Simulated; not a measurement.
{"formula": "K2MnV2O7", "space_group": "P-42_1m", "property": "surface energy and band edges", "of": {"face": "(1 0 0)", "termination": "O, with K at 1.32 Å beneath it as cut"}, "method": {"name": "r²SCAN+U (U = 1.7 eV on Mn and 1 eV on V) on a slab", "program": "dft"}, "notes": ["The cut isn't flat, but goes round some atoms.", "The cut breaks 12.6 K–O (2.77 to 2.78 Å) and 4.2 Mn–O (2.02 Å) bonds per nm², for the two new faces together.", "With a U, the d or f electrons at a face may have several states, and no other was sought.", "The slab is bare and stoichiometric. A learned potential (PET-OMat) chose its cut and starting positions, from which r²SCAN+U relaxed it, with its middle held.", "The remaining notes are on the crystal's structure and ground state.", "In our tests on oxides of divalent Mn or Ni, the gap in r²SCAN with a U was mostly too narrow, by up to 1.8 eV.", "r²SCAN+U can choose the wrong magnetic order, or give one to a crystal that really has none."], "caution": "Some of these results are doubtful; see the notes after them.", "values": {"surface_energy_J_per_m2": null, "ionisation_energy_eV": null, "electron_affinity_eV": null}, "structure": {"cell": {"a": 8.607, "c": 5.527}, "sites": [["K", "4e", 0.1612, 0.6612, 0.4904], ["Mn", "2a", 0, 0, 0], ["V", "4e", 0.3597, 0.8597, 0.0566], ["O", "2c", 0, 0.5, 0.8401], ["O", "4e", 0.3549, 0.8549, 0.7582], ["O", "8f", 0.0877, 0.1852, 0.8215]], "relaxed_in": "r²SCAN+U (U = 1.7 eV on Mn and 1 eV on V)", "starting_structure": "a calculated one from the Materials Project", "slab": {"atoms": 72, "thickness_A": 25.8, "surface_cell": {"a": 5.53, "b": 8.61, "gamma": 90.0}}}, "ground_state": {"method": "r²SCAN+U", "program": "dft", "energy_above_hull_meV_per_atom": 0, "magnetic_order": "antiferromagnetic"}, "notes_on_the_results": {"notes": ["More than 3.5 Å below the face, neighbouring atoms move 0.5 Å against each other as the slab relaxes, so it may no longer be a piece of this crystal. So its figures are unreliable, and none is given as a value."], "on_the_method": {"known_error": "None applies, since it gives no value."}}, "run_times": {"this_property": ["The learned potential PET-OMat, first guess at the structure, which DFT may not use (24 atoms): 11 s on 4 vCPUs (Intel Xeon).", "The learned potential PET-OMat, screening and relaxations of candidate slabs, 4 runs: from 3.1 min (at most 96 atoms, 1 face) to 15 min (at most 96 atoms, 11 faces) on 16 vCPUs, summing to 26 min.", "r²SCAN+U relaxation in a fixed cell (48 atoms, 4 k-points, spin-polarised, cell with vacuum, 5 steps): 90 s on 4 vCPUs (AMD EPYC 9R45).", "r²SCAN+U single point, 3 runs (spin-polarised): from 50 s (48 atoms, 9 k-points, cell with vacuum) to 1.9 min (24 atoms, 36 k-points) on 4 vCPUs (Intel Xeon), summing to 4.1 min.", "r²SCAN+U relaxation in a fixed cell, 5 runs (spin-polarised, cell with vacuum): from 46 s (72 atoms, 4 k-points, 3 steps) to 4.6 min (120 atoms, 4 k-points, 8 steps) on 16 vCPUs (AMD EPYC), summing to 11 min.", "r²SCAN+U single point, 6 runs (spin-polarised, cell with vacuum): from 20 s (48 atoms, 4 k-points) to 2.4 min (120 atoms, 6 k-points) on 16 vCPUs (AMD EPYC), summing to 7.1 min.", "r²SCAN+U single point (24 atoms, 36 k-points, spin-polarised): 34 s on 4 vCPUs (AMD EPYC).", "r²SCAN+U single point with band energies, 3 runs (spin-polarised, cell with vacuum): from 89 s (72 atoms, 9 k-points, bands at 11 k-points) to 8.2 min (120 atoms, 6 k-points, bands at 17 k-points) on 16 vCPUs (AMD EPYC), summing to 14 min.", "r²SCAN+U single point with band energies (24 atoms, 16 k-points, bands at 1 k-point, spin-polarised): 19 s on 4 vCPUs (AMD EPYC).", "HSE06 single point (24 atoms, 16 k-points, spin-polarised): 38 s on 16 vCPUs (AMD EPYC).", "HSE06 single point (48 atoms, 4 k-points, spin-polarised, cell with vacuum): 1.9 min on 16 vCPUs (AMD EPYC).", "Together these used 17 vCPU-hours.", "These runs were for 3 cuts of its faces together."]}}